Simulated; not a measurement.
{"formula": "BaGa2Ge2O8", "space_group": "P2_1/c", "property": "the electronic and static permittivities, Born charges and optical vibrations at Γ", "method": {"name": "the dielectric response, starting from the crystal as relaxed in r²SCAN+D3", "program": "our DFT code", "run_in": "r²SCAN+D3", "as_run": ["Our DFT code calculated the response to a field and the vibrations at Γ by perturbation theory in r²SCAN+D3, for the relaxed crystal."], "by_quantity": ["birefringence: r²SCAN+D3, of the electrons alone, at long wavelengths; in size", "refractive index: r²SCAN+D3, of the electrons alone, at long wavelengths"], "in_general": "Perturbation theory gives the electronic permittivity and, except in most magnets, the Born charges. Where it can't take the ground state's functional, another stands in. Harmonic vibrations give the ions' part. Against measurements, r²SCAN's electronic permittivity was typically 5% off (HSE06's 2%), at worst 31% high or 66% low, and the top frequency 3%. Across 120 crystals, r²SCAN's static permittivity was typically 4% off below 20, and 21% above. Our DFT code gives the electrons' response and force constants. A repeat uses VASP. Our own scripts take slopes where runs give only forces or Berry phases, impose symmetry and sum rules, find the modes, and apply Gonze and Lee's formulas."}, "notes": ["Our DFT code calculated the response to a field and the vibrations at Γ by perturbation theory in r²SCAN+D3, for the relaxed crystal."], "values": {"electronic_permittivity": 2.9, "static_permittivity": 7.1, "refractive_index": 1.702, "birefringence": 0.023, "lowest_optical_vibration_at_Γ_in_cm⁻¹": 52, "highest_vibration_at_Γ_without_the_longitudinal_shift_in_cm⁻¹": 884, "highest_vibration_at_Γ_with_the_longitudinal_shift_in_cm⁻¹": 901}, "structure": {"cell": {"a": 8.796, "b": 9.919, "c": 9.282, "beta": 90.28}, "sites": [["Ba", "4e", 0.25, 0.0892, 0.1124], ["Ga", "4e", 0.0726, 0.6925, 0.0597], ["Ga", "4e", 0.432, 0.079, 0.7313], ["Ge", "4e", 0.0634, 0.0827, 0.7376], ["Ge", "4e", 0.4376, 0.6966, 0.0631], ["O", "4e", 0.0027, 0.0792, 0.3006], ["O", "4e", 0.0606, 0.6325, 0.6241], ["O", "4e", 0.0646, 0.19, 0.5898], ["O", "4e", 0.2444, 0.0896, 0.8175], ["O", "4e", 0.2611, 0.6438, 0.001], ["O", "4e", 0.4276, 0.1883, 0.5746], ["O", "4e", 0.4401, 0.635, 0.6216], ["O", "4e", 0.4968, 0.0918, 0.2968]], "relaxed_in": "r²SCAN+D3", "starting_structure": "a measured one from the Crystallography Open Database"}, "notes_on_the_results": {"notes": ["Electronic permittivity ε∞, with the ions held: 2.93 along b, and from 2.85 to 2.91 in the plane of a and c, with a mean of 2.90. Well below the gap and above the vibrations, the mean gives a refractive index of 1.702, and the birefringence is 0.023.", "Born charges in e, as means over directions, with their range over an element's sites: Ba +2.73, Ga +2.75 to +2.80, Ge +3.12 to +3.17, O −1.87 to −1.71.", "Static permittivity, with the ions free and the cell held: 7.07 along b, and from 7.12 to 7.18 in the plane of a and c, with a mean of 7.13. Of the 4.23 that the ions add to the mean, 0.32 comes from the vibration at 105 cm⁻¹ (kinetic energy 54% Ba, 17% Ge, 15% Ga and 14% O). The lowest vibration that adds 0.1 or more is at 52 cm⁻¹ (39% O, 28% Ge and 27% Ga), and adds 0.20. The polar vibrations' mean frequency, weighted by what each adds and taken over inverse squares, is 133 cm⁻¹.", "Optical vibrations at Γ, without the longitudinal shift, run from 52 to 884 cm⁻¹, and number 153. The lowest one's kinetic energy is 39% O, 28% Ge and 27% Ga, and the highest one's 91% O. With the field that a long polar wave brings, the highest frequency in any direction is 901 cm⁻¹."]}, "run_times": {"this_calculation": ["Our DFT code, r²SCAN+D3 DFPT Γ-point phonons, permittivity and Born charges with their ground state (52 atoms, 16 k-points, further k-points of its own for the field's response): 19 min on 16 vCPUs (Intel Xeon)."]}}